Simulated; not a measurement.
{"series": "Core levels of the products of the adsorption of SiCl4 on amorphous SiO₂", "what_changes": "how the surface is ended", "about": "These values are gathered from the members' own records, and the series may have further members that aren't given here. A pair of members is compared in the methods that have both. The methods disagree on it if two put it in opposite orders, each by more than any stated margin, and it's otherwise too close to tell if one is within that margin. Signs are counted likewise. A percentage is null where the mean size is within the margin. Agreement between methods doesn't show that they're right.", "quantities": [{"quantity": "Si 2p3/2 binding energy from the clean face's vacuum level, in eV", "methods_and_checks": ["Plane-wave PAW DFT in VASP 6.6.1, as the difference of total energies with and without a core hole, corrected on a surface for the hole's periodic images. Each functional takes the same structure, which r²SCAN+rVV10 in our DFT code relaxed, mostly from a learned potential's proposal. Each element's binding energies are tied to one measured line, so the functionals' agreement on their size shows little, and it's their changes between members that test them. The runs have a frozen core, and on our test molecules r²SCAN's 2p shifts of Al, Si, P and S were on average 6 to 7% larger than all-electron PySCF's, by up to 0.6 eV, and some metals' were off by as large a share or more. A small shift whose initial- and final-state parts nearly cancel can be off by a larger one. A member with unlike atoms of an element gives the sort that its note names. Unless the quantity names an element, that atom can be of another element from one member to the next, as the one that binds comes first. Outside metals each face has its own zero, its vacuum level, so a change of binding energy between faces includes that of their potentials, and spectra wouldn't show it as it stands. Members can differ in their site and coverage, and their own records have the known errors."], "members": [{"member": "amorphous SiO₂ with 4.1 Si–CH₃ per nm²", "note": "2p3/2 of Si in Cl3Si, bonded to 3 Cl, and to O of the surface; its sort is unchecked against measurements", "r²SCAN": 108.66, "HSE06": 108.72, "PBEsol": 108.39}, {"member": "dried amorphous SiO₂, with strained, exposed Si and 1.4 free OH per nm²", "note": "2p3/2 of Si in Cl3Si, bonded to 3 Cl, and to O of the surface; its sort is unchecked against measurements", "r²SCAN": 109.46, "HSE06": 109.53, "PBEsol": 109.2}], "agreement": {"margin": 0.1, "all methods": {"on_each_member's_sign": {"agree": 2, "disagree": 0}, "on_each_pair's_order": {"agree": 1, "disagree": 0}}, "HSE06 against r²SCAN": {"on_each_member's_sign": {"agree": 2, "disagree": 0}, "on_each_pair's_order": {"agree": 1, "disagree": 0}, "mean_difference": 0.065, "mean_absolute_difference_as_percent_of_the_mean_size": 0.1, "mean_absolute_difference_in_changes_between_members_as_percent_of_their_mean_size": 1.3}, "PBEsol against r²SCAN": {"on_each_member's_sign": {"agree": 2, "disagree": 0}, "on_each_pair's_order": {"agree": 1, "disagree": 0}, "mean_difference": -0.265, "mean_absolute_difference_as_percent_of_the_mean_size": 0.2, "mean_absolute_difference_in_changes_between_members_as_percent_of_their_mean_size": 1.3}}}, {"quantity": "shift from free SiCl4's Si bonded to 4 Cl, in eV", "methods_and_checks": ["Plane-wave PAW DFT in VASP 6.6.1, as the difference of total energies with and without a core hole, corrected on a surface for the hole's periodic images. Each functional takes the same structure, which r²SCAN+rVV10 in our DFT code relaxed, mostly from a learned potential's proposal. Each element's binding energies are tied to one measured line, so the functionals' agreement on their size shows little, and it's their changes between members that test them. The runs have a frozen core, and on our test molecules r²SCAN's 2p shifts of Al, Si, P and S were on average 6 to 7% larger than all-electron PySCF's, by up to 0.6 eV, and some metals' were off by as large a share or more. A small shift whose initial- and final-state parts nearly cancel can be off by a larger one. A member with unlike atoms of an element gives the sort that its note names. Unless the quantity names an element, that atom can be of another element from one member to the next, as the one that binds comes first. Outside metals each face has its own zero, its vacuum level, so a change of binding energy between faces includes that of their potentials, and spectra wouldn't show it as it stands. Members can differ in their site and coverage, and their own records have the known errors."], "members": [{"member": "amorphous SiO₂ with 4.1 Si–CH₃ per nm²", "note": "2p3/2 of Si in Cl3Si, bonded to 3 Cl, and to O of the surface; counted from free SiCl4's Si bonded to 4 Cl; its sort is unchecked against measurements", "r²SCAN": -1.54, "HSE06": -1.56, "PBEsol": -1.6}, {"member": "dried amorphous SiO₂, with strained, exposed Si and 1.4 free OH per nm²", "note": "2p3/2 of Si in Cl3Si, bonded to 3 Cl, and to O of the surface; counted from free SiCl4's Si bonded to 4 Cl; its sort is unchecked against measurements", "r²SCAN": -0.74, "HSE06": -0.75, "PBEsol": -0.78}], "agreement": {"margin": 0.1, "all methods": {"on_each_member's_sign": {"agree": 2, "disagree": 0}, "on_each_pair's_order": {"agree": 1, "disagree": 0}}, "HSE06 against r²SCAN": {"on_each_member's_sign": {"agree": 2, "disagree": 0}, "on_each_pair's_order": {"agree": 1, "disagree": 0}, "mean_difference": -0.015, "mean_absolute_difference_as_percent_of_the_mean_size": 1.3, "mean_absolute_difference_in_changes_between_members_as_percent_of_their_mean_size": 1.3}, "PBEsol against r²SCAN": {"on_each_member's_sign": {"agree": 2, "disagree": 0}, "on_each_pair's_order": {"agree": 1, "disagree": 0}, "mean_difference": -0.05, "mean_absolute_difference_as_percent_of_the_mean_size": 4.4, "mean_absolute_difference_in_changes_between_members_as_percent_of_their_mean_size": 2.5}}}, {"quantity": "Cl 2p3/2 binding energy from the clean face's vacuum level, in eV", "methods_and_checks": ["Plane-wave PAW DFT in VASP 6.6.1, as the difference of total energies with and without a core hole, corrected on a surface for the hole's periodic images. Each functional takes the same structure, which r²SCAN+rVV10 in our DFT code relaxed, mostly from a learned potential's proposal. Each element's binding energies are tied to one measured line, so the functionals' agreement on their size shows little, and it's their changes between members that test them. The runs have a frozen core, and on our test molecules r²SCAN's 2p shifts of Al, Si, P and S were on average 6 to 7% larger than all-electron PySCF's, by up to 0.6 eV, and some metals' were off by as large a share or more. A small shift whose initial- and final-state parts nearly cancel can be off by a larger one. A member with unlike atoms of an element gives the sort that its note names. Unless the quantity names an element, that atom can be of another element from one member to the next, as the one that binds comes first. Outside metals each face has its own zero, its vacuum level, so a change of binding energy between faces includes that of their potentials, and spectra wouldn't show it as it stands. Members can differ in their site and coverage, and their own records have the known errors."], "members": [{"member": "amorphous SiO₂ with 4.1 Si–CH₃ per nm²", "note": "2p3/2 of Cl, bonded to Si of the surface; its sort is unchecked against measurements", "r²SCAN": 205.2, "HSE06": 205.2, "PBEsol": 205.16}, {"member": "dried amorphous SiO₂, with strained, exposed Si and 1.4 free OH per nm²", "note": "2p3/2 of Cl, bonded to Si of the surface; its sort is unchecked against measurements", "r²SCAN": 205.98, "HSE06": 205.99, "PBEsol": 205.95}], "agreement": {"margin": 0.1, "all methods": {"on_each_member's_sign": {"agree": 2, "disagree": 0}, "on_each_pair's_order": {"agree": 1, "disagree": 0}}, "HSE06 against r²SCAN": {"on_each_member's_sign": {"agree": 2, "disagree": 0}, "on_each_pair's_order": {"agree": 1, "disagree": 0}, "mean_difference": 0.005, "mean_absolute_difference_as_percent_of_the_mean_size": 0.0, "mean_absolute_difference_in_changes_between_members_as_percent_of_their_mean_size": 1.3}, "PBEsol against r²SCAN": {"on_each_member's_sign": {"agree": 2, "disagree": 0}, "on_each_pair's_order": {"agree": 1, "disagree": 0}, "mean_difference": -0.035, "mean_absolute_difference_as_percent_of_the_mean_size": 0.0, "mean_absolute_difference_in_changes_between_members_as_percent_of_their_mean_size": 1.3}}}, {"quantity": "shift from free SiCl4's Cl bonded to Si, in eV", "methods_and_checks": ["Plane-wave PAW DFT in VASP 6.6.1, as the difference of total energies with and without a core hole, corrected on a surface for the hole's periodic images. Each functional takes the same structure, which r²SCAN+rVV10 in our DFT code relaxed, mostly from a learned potential's proposal. Each element's binding energies are tied to one measured line, so the functionals' agreement on their size shows little, and it's their changes between members that test them. The runs have a frozen core, and on our test molecules r²SCAN's 2p shifts of Al, Si, P and S were on average 6 to 7% larger than all-electron PySCF's, by up to 0.6 eV, and some metals' were off by as large a share or more. A small shift whose initial- and final-state parts nearly cancel can be off by a larger one. A member with unlike atoms of an element gives the sort that its note names. Unless the quantity names an element, that atom can be of another element from one member to the next, as the one that binds comes first. Outside metals each face has its own zero, its vacuum level, so a change of binding energy between faces includes that of their potentials, and spectra wouldn't show it as it stands. Members can differ in their site and coverage, and their own records have the known errors."], "members": [{"member": "amorphous SiO₂ with 4.1 Si–CH₃ per nm²", "note": "2p3/2 of Cl, bonded to Si of the surface; counted from free SiCl4's Cl bonded to Si; its sort is unchecked against measurements", "r²SCAN": -1.51, "HSE06": -1.52, "PBEsol": -1.54}, {"member": "dried amorphous SiO₂, with strained, exposed Si and 1.4 free OH per nm²", "note": "2p3/2 of Cl, bonded to Si of the surface; counted from free SiCl4's Cl bonded to Si; its sort is unchecked against measurements", "r²SCAN": -0.74, "HSE06": -0.73, "PBEsol": -0.75}], "agreement": {"margin": 0.1, "all methods": {"on_each_member's_sign": {"agree": 2, "disagree": 0}, "on_each_pair's_order": {"agree": 1, "disagree": 0}}, "HSE06 against r²SCAN": {"on_each_member's_sign": {"agree": 2, "disagree": 0}, "on_each_pair's_order": {"agree": 1, "disagree": 0}, "mean_difference": 0.0, "mean_absolute_difference_as_percent_of_the_mean_size": 0.9, "mean_absolute_difference_in_changes_between_members_as_percent_of_their_mean_size": 2.6}, "PBEsol against r²SCAN": {"on_each_member's_sign": {"agree": 2, "disagree": 0}, "on_each_pair's_order": {"agree": 1, "disagree": 0}, "mean_difference": -0.02, "mean_absolute_difference_as_percent_of_the_mean_size": 1.8, "mean_absolute_difference_in_changes_between_members_as_percent_of_their_mean_size": 2.6}}}, {"quantity": "shift from the substrate's own line, of a surface atom that the species has changed, in eV", "methods_and_checks": ["Plane-wave PAW DFT in VASP 6.6.1, as the difference of total energies with and without a core hole, corrected on a surface for the hole's periodic images. Each functional takes the same structure, which r²SCAN+rVV10 in our DFT code relaxed, mostly from a learned potential's proposal. Each element's binding energies are tied to one measured line, so the functionals' agreement on their size shows little, and it's their changes between members that test them. The runs have a frozen core, and on our test molecules r²SCAN's 2p shifts of Al, Si, P and S were on average 6 to 7% larger than all-electron PySCF's, by up to 0.6 eV, and some metals' were off by as large a share or more. A small shift whose initial- and final-state parts nearly cancel can be off by a larger one. A member with unlike atoms of an element gives the sort that its note names. Unless the quantity names an element, that atom can be of another element from one member to the next, as the one that binds comes first. Outside metals each face has its own zero, its vacuum level, so a change of binding energy between faces includes that of their potentials, and spectra wouldn't show it as it stands. Members can differ in their site and coverage, and their own records have the known errors."], "members": [{"member": "amorphous SiO₂ with 4.1 Si–CH₃ per nm²", "note": "2p3/2 of surface Si bonded to 3 O, and to Cl of the species; its sort is unchecked against measurements", "r²SCAN": -0.01, "HSE06": 0.01, "PBEsol": 0.0}, {"member": "dried amorphous SiO₂, with strained, exposed Si and 1.4 free OH per nm²", "note": "2p3/2 of surface Si bonded to 3 O, and to Cl of the species; its sort is unchecked against measurements", "r²SCAN": 0.32, "HSE06": 0.33, "PBEsol": 0.31}], "agreement": {"margin": 0.1, "all methods": {"on_each_member's_sign": {"agree": 1, "disagree": 0, "too_close_to_tell": 1}, "on_each_pair's_order": {"agree": 1, "disagree": 0}}, "HSE06 against r²SCAN": {"on_each_member's_sign": {"agree": 1, "disagree": 0, "too_close_to_tell": 1}, "on_each_pair's_order": {"agree": 1, "disagree": 0}, "mean_difference": 0.015, "mean_absolute_difference_as_percent_of_the_mean_size": 9.1, "mean_absolute_difference_in_changes_between_members_as_percent_of_their_mean_size": 3.0}, "PBEsol against r²SCAN": {"on_each_member's_sign": {"agree": 1, "disagree": 0, "too_close_to_tell": 1}, "on_each_pair's_order": {"agree": 1, "disagree": 0}, "mean_difference": 0.0, "mean_absolute_difference_as_percent_of_the_mean_size": 6.1, "mean_absolute_difference_in_changes_between_members_as_percent_of_their_mean_size": 6.1}}}]}